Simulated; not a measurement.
{"formula": "Sr2NiWO6", "space_group": "I4/m", "property": "surface energy and band edges", "of": {"face": "(1 0 1)", "termination": "half a plane of Ni, with O at 1.01 Å beneath it as cut"}, "method": {"name": "r²SCAN+U (U = 2.4 eV on Ni and 3 eV on W) on a slab, with HSE06 for the band edges that are marked so", "program": "dft", "known_error": "Magnets with a gap are untested, and on ten faces of other crystals ionisation energies were on average 0.8 eV too low in r²SCAN and 0.4 eV off in HSE06, and up to 1.7 and 1.1 too low. No slab in those tests had a U."}, "notes": ["The slab was started in the crystal's magnetic order, and no other was tried at the face.", "The band edges are the crystal's own, and leave out the face's states in the gap.", "The moments are sizes, for each element's outermost atoms, however deep those lie. Each is within a sphere whose radius is about 0.4 of its atom's shortest bond, so a change in that bond at the face changes the value by that alone.", "The cut leaves half of one plane on each side, and a face that ends in a whole plane can have very different values.", "The cut breaks 22.2 Sr–O (2.60 to 3.01 Å) and 11.1 Ni–O (2.06 Å) bonds per nm², for the two new faces together.", "With a U, the d or f electrons at a face may have several states, and no other was sought.", "The slab is bare and stoichiometric. A learned potential (PET-OMat) chose its cut and starting positions, from which r²SCAN+U relaxed it, with its middle held. A reconstruction may have been missed.", "The values leave out spin–orbit coupling.", "The remaining notes are on the crystal's structure and ground state.", "In our tests on oxides of divalent Mn or Ni, the gap in r²SCAN with a U was mostly too narrow, by up to 1.8 eV.", "r²SCAN+U can choose the wrong magnetic order, or give one to a crystal that really has none."], "caution": "Some of these results are doubtful; see the notes after them.", "structure": {"cell": {"a": 5.555, "c": 7.967}, "sites": [["Sr", "4d", 0, 0.5, 0.25], ["Ni", "2a", 0, 0, 0], ["W", "2b", 0, 0, 0.5], ["O", "4e", 0, 0, 0.2591], ["O", "8h", 0.2221, 0.2961, 0]], "relaxed_in": "r²SCAN+U (U = 2.4 eV on Ni and 3 eV on W)", "starting_structure": "a measured one from the Crystallography Open Database", "slab": {"atoms": 120, "thickness_A": 27.3, "surface_cell": {"a": 5.59, "b": 9.64, "gamma": 89.5}}}, "values": {"surface_energy_J_per_m2": 1.22, "ionisation_energy_eV": 5.01, "electron_affinity_eV": 1.51, "ionisation_energy_hse06_eV": 5.59, "electron_affinity_hse06_eV": 1.24, "gap_at_face_eV": 2.41, "empty_surface_states_below_conduction_bottom_eV": 1.08, "tensile_surface_stress_averaged_over_directions_N_per_m": -1.5, "outer_atoms_move_out_from_slab_middle_A": {"Ni": -0.51}, "moment_within_spheres_of_topmost_atoms_μB": {"Ni": 1.52}, "their_moment_within_spheres_in_the_crystal_μB": {"Ni": 1.71}}, "ground_state": {"method": "r²SCAN+U", "program": "dft", "energy_above_hull_meV_per_atom": 0, "magnetic_order": "antiferromagnetic"}, "notes_on_the_results": {"notes": ["The surface stress isn't converged with thickness: a thinner slab gives -1.8 N/m."]}, "run_times": {"this_property": ["The learned potential PET-OMat, first guess at the structure, which DFT may not use (20 atoms): 10 s on 4 vCPUs (AMD EPYC).", "The learned potential PET-OMat, screening and relaxations of candidate slabs, 4 runs: from 78 s (at most 96 atoms, 1 face) to 5.3 min (at most 96 atoms, 11 faces) on 16 vCPUs (AMD EPYC), summing to 12 min.", "r²SCAN+U relaxation in a fixed cell (80 atoms, 4 k-points, spin-polarised, cell with vacuum, 7 steps): 7 s on one H100 GPU.", "r²SCAN+U relaxation in a fixed cell, 2 runs (6 k-points, spin-polarised, cell with vacuum): 84 s (60 atoms, 6 steps) and 86 s (80 atoms, 7 steps) on 16 vCPUs (AMD EPYC).", "r²SCAN+U single point, 2 runs (80 atoms, spin-polarised, cell with vacuum): 5 s (9 k-points) and 6 s (12 k-points) on one H100 GPU.", "r²SCAN+U single point (20 atoms, 81 k-points, spin-polarised): 10 s on 16 vCPUs (AMD EPYC).", "r²SCAN+U single point, 3 runs (spin-polarised): from 40 s (20 atoms, 56 k-points) to 10 min (60 atoms, 8 k-points, cell with vacuum) on 4 vCPUs, summing to 12 min.", "r²SCAN+U relaxation in a fixed cell, 5 runs (spin-polarised, cell with vacuum): from 45 s (60 atoms, 6 k-points, 7 steps) to 5.4 min (120 atoms, 4 k-points, 8 steps) on 16 vCPUs, summing to 14 min.", "r²SCAN+U single point, 10 runs (spin-polarised, cell with vacuum): from 28 s (60 atoms, 6 k-points) to 6.0 min (120 atoms, 12 k-points) on 16 vCPUs, summing to 20 min.", "r²SCAN+U single point with band energies, 5 runs (spin-polarised): from 14 s (20 atoms, 32 k-points, bands at 1 k-point) to 11 min (100 atoms, 8 k-points, bands at 22 k-points, cell with vacuum) on 16 vCPUs, summing to 23 min.", "r²SCAN+U single point with band energies (20 atoms, 24 k-points, bands at 1 k-point, spin-polarised): 39 s on 4 vCPUs (Intel Xeon).", "HSE06 single point with band energies (20 atoms, 24 k-points, bands at 2 k-points, spin-polarised): 66 s on 16 vCPUs (AMD EPYC).", "HSE06 single point, 4 runs (spin-polarised, cell with vacuum): from 3.0 min to 8.1 min (both of those: 60 atoms, 6 k-points) on 16 vCPUs, summing to 20 min.", "Together these used 26 vCPU-hours and 17 s of an H100.", "These runs were for 4 cuts of its faces together."]}}